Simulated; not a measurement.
{"formula": "Pd4In3Ga", "space_group": "R3", "property": "Bader charges", "method": {"name": "r²SCAN, with Bader's analysis of the density", "program": "our DFT code", "known_error": "In our tests on over 100 crystals, our DFT code's and VASP's mean charges of an element differed by 0.01 e in the median, and by about 0.3 e at most, in perchlorates, where our DFT code's match a calculation with all the electrons."}, "notes": ["Sites are numbered by element in the order of the structure's list, and are given only where an element's atoms differ by 0.05 e or more.", "A Bader charge is not an oxidation state: in a salt it's usually smaller, and in an alloy it also counts how the atoms share the space.", "Our own script averages the atoms' charges, and gives any maximum of the density on a bond between two like atoms of a non-metal or metalloid to those atoms.", "Electrons between the atoms, as in an electride, count as an atom's unless the density has a maximum there."], "values": {"mean_charges_e": {"Pd": -0.56, "In": 0.6, "Ga": 0.45}, "charges_of_unlike_sites_e": {"Pd1": -0.61, "Pd2": -0.55}, "mean_basin_volumes_Å3": {"Pd": 18.4, "In": 16.5, "Ga": 14.0}}, "structure": {"cell": {"a": 7.388, "c": 8.709}, "sites": [["Pd", "3a", 0, 0, 0], ["Pd", "9b", 0.0318, 0.7731, 0.4944], ["In", "9b", 0.1095, 0.3969, 0.9155], ["Ga", "3a", 0, 0, 0.7078]], "relaxed_in": "r²SCAN", "starting_structure": "a calculated one from the Open Quantum Materials Database"}, "ground_state": {"method": "r²SCAN", "program": "our DFT code", "energy_above_hull_meV_per_atom": 20, "magnetic_order": "none"}, "run_times": {"this_property": ["Our DFT code, r²SCAN single point with Bader charges (8 atoms, 686 k-points): 63 s on 4 vCPUs (AMD EPYC)."]}}